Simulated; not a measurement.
{"formula": "MnBO3", "space_group": "P-1", "property": "electric field gradients and quadrupole couplings", "method": {"name": "r²SCAN+U (U = 1.7 eV on Mn)", "program": "dft", "known_error": "In our tests on 74 crystals, none a known magnet or with a U, 83 quadrupole couplings lay typically 10% from the measured ones, but small ones can be far off, and in four salts with nearly degenerate d orbitals Fe's Mössbauer splittings were mostly 1.6 to 3 times too large."}, "notes": ["The gradients are for atoms at rest. Vzz is the tensor's principal value of largest size. A coupling is the size of eQVzz/h, for the isotope's tabulated quadrupole moment Q (Stone, IAEA, INDC(NDS)-0833, 2021). A site's number counts its element's sites in the structure's order.", "The gradients are those of the magnetic state, whose order, uneven filling of the orbitals or slight distortion can give a site a gradient or an asymmetry that the structure's symmetry forbids. Where it makes a site's atoms differ, the largest is given. An NQR line leaves out the hyperfine field of that order, which would split it.", "The remaining notes are on the crystal's structure and ground state.", "In our tests on oxides, the gap in r²SCAN with a U missed measured ones by 0.5 eV on average, and was about as often too wide as too narrow.", "r²SCAN+U can choose the wrong magnetic order, or give one to a crystal that really has none."], "caution": "The crystal's structure or ground state is in some doubt; see the notes after the results.", "structure": {"cell": {"a": 4.66, "b": 5.521, "c": 7.346, "alpha": 75.28, "beta": 87.58, "gamma": 88.36}, "sites": [["Mn", "1a", 0, 0, 0], ["Mn", "1b", 0, 0, 0.5], ["Mn", "1e", 0.5, 0.5, 0], ["Mn", "1h", 0.5, 0.5, 0.5], ["B", "2i", 0.0133, 0.5067, 0.2612], ["B", "2i", 0.4838, -0.0002, 0.7575], ["O", "2i", 0.151, 0.6477, 0.1004], ["O", "2i", 0.1717, 0.3661, 0.4055], ["O", "2i", 0.1894, 0.0038, 0.7641], ["O", "2i", 0.2819, 0.5034, 0.7297], ["O", "2i", 0.364, 0.1639, 0.1055], ["O", "2i", 0.3691, 0.8413, 0.3904]], "relaxed_in": "r²SCAN+U (U = 1.7 eV on Mn)", "starting_structure": "a calculated one from the Materials Project"}, "values": {"sites": {"Mn1": {"Vzz_1e21_V_per_m2": -2.67, "asymmetry": 0.59, "isotope": "55Mn", "quadrupole_coupling_size_MHz": 21.3, "highest_NQR_line_MHz": 6.03}, "Mn2": {"Vzz_1e21_V_per_m2": -2.9, "asymmetry": 0.77, "isotope": "55Mn", "quadrupole_coupling_size_MHz": 23.2, "highest_NQR_line_MHz": 6.36}, "Mn3": {"Vzz_1e21_V_per_m2": -2.2, "asymmetry": 0.62, "isotope": "55Mn", "quadrupole_coupling_size_MHz": 17.6, "highest_NQR_line_MHz": 4.95}, "Mn4": {"Vzz_1e21_V_per_m2": -1.31, "asymmetry": 0.4, "isotope": "55Mn", "quadrupole_coupling_size_MHz": 10.4, "highest_NQR_line_MHz": 3.04}, "B1": {"Vzz_1e21_V_per_m2": 2.78, "asymmetry": 0.06, "Vzz_axis": "at 88° to its shortest bond (to O)", "isotope": "11B", "quadrupole_coupling_size_MHz": 2.73, "highest_NQR_line_MHz": 1.37}, "B2": {"Vzz_1e21_V_per_m2": 2.76, "asymmetry": 0.03, "Vzz_axis": "at 89° to its shortest bond (to O)", "isotope": "11B", "quadrupole_coupling_size_MHz": 2.71, "highest_NQR_line_MHz": 1.35}, "O1": {"Vzz_1e21_V_per_m2": -8.55, "asymmetry": 0.14, "isotope": "17O", "quadrupole_coupling_size_MHz": 5.29, "highest_NQR_line_MHz": 1.58}, "O2": {"Vzz_1e21_V_per_m2": -8.89, "asymmetry": 0.65, "isotope": "17O", "quadrupole_coupling_size_MHz": 5.5, "highest_NQR_line_MHz": 1.54}, "O3": {"Vzz_1e21_V_per_m2": -8.7, "asymmetry": 0.46, "isotope": "17O", "quadrupole_coupling_size_MHz": 5.38, "highest_NQR_line_MHz": 1.56}, "O4": {"Vzz_1e21_V_per_m2": -7.79, "asymmetry": 0.78, "isotope": "17O", "quadrupole_coupling_size_MHz": 4.82, "highest_NQR_line_MHz": 1.32}, "O5": {"Vzz_1e21_V_per_m2": -7.93, "asymmetry": 0.58, "isotope": "17O", "quadrupole_coupling_size_MHz": 4.91, "highest_NQR_line_MHz": 1.39}, "O6": {"Vzz_1e21_V_per_m2": -8.05, "asymmetry": 0.7, "isotope": "17O", "quadrupole_coupling_size_MHz": 4.98, "highest_NQR_line_MHz": 1.39}}}, "ground_state": {"method": "r²SCAN+U", "program": "dft", "energy_above_hull_meV_per_atom": 12, "magnetic_order": "ferromagnetic"}, "notes_on_the_results": {"notes": ["By Löwdin's projections, B1's p orbital along the axis of Vzz holds 0.51 electrons, and the two across it 0.64 each on average; B2's p orbital along the axis of Vzz holds 0.52 electrons, and the two across it 0.64 each on average. These counts move charge from anions to cations, so they compare only between sites with like neighbours, and to about 0.03 electron. In our tests an imbalance of under 0.2 electron followed the gradient poorly.", "The remaining notes are on the crystal's structure and ground state.", "Started from a learned potential's guess instead, DFT relaxes the crystal into another form, with space group C2/c and 9.15 Å³ per atom, which is 12 meV per atom lower.", "The crystal lies 12 meV per atom above another structure of this formula, one from the Materials Project in space group C2/c.", "The electrons with a U may settle in several states, and this is the lowest that a search found in this cell."]}, "run_times": {"this_property": ["r²SCAN+U single point with electric field gradients (20 atoms, 224 k-points, spin-polarised): 42 s on 16 vCPUs (AMD EPYC).", "r²SCAN+U single point (20 atoms, 224 k-points, spin-polarised): 49 s on 16 vCPUs (AMD EPYC).", "Together these used 24 vCPU-minutes."]}}